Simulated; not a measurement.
{"material": "amorphous SiO₂/largely crystalline HfO₂ with an oxide layer of 75% Zr and 25% Ce", "family": "dipole layers between amorphous silica and largely crystalline hafnia", "design": {"dopant": "Ce", "codopant": "Zr", "share": 75}, "added_cations_1e14_per_cm2": {"Ce": 1.81, "Zr": 5.44}, "method": "Learned potentials made this structure. NEP89 quenched the two films, and PET-MAD relaxed them, and then, with every mass set to 25 u, melted the middle of the stack at 5000 K, held it at 3200 K for 4.5 ps, cooled it to 1400 K in 9 ps and then to 100 K, and relaxed it. r²SCAN at 500 eV (PAW, Γ point, dipole correction) then relaxed it for up to 12 steps, towards 0.12 eV/Å. Atoms tagged 0 stayed where the potentials put them, and those tagged 2 moved as one body. The undoped stacks' and crystalline oxides' values were calculated beforehand in the DFT code, with the same PAW files. A threshold shift is the vacuum step of a blank, which is the same stack with a layer of HfO₂, less this stack's.", "check_against_measurements": "This method missed its check: for six elements, differences between mean shifts were 0.32 V off, where 0.25 was allowed and predicting no change gives 0.44. That supports a large change's direction, and not its size. The other quantities are unchecked. No measured shift was compared for Ce. No measured shift was compared for Zr.", "limits": "There is no silicon channel, gate metal or fixed charge, and the layer was put at the interface by hand. The potentials have no explicit long-range electrostatics. PET-MAD's energies favour large dipoles more than r²SCAN's do, so it probably exaggerates differences between layers. The slab's free faces can set its gap. The melt's height is fixed by an assumed volume for each oxide, which the added thickness mostly repeats.", "note": "This is one small glass. Its step scatters from glass to glass by 0.6 to 1.2 V, depending on the layer, so only the mean of many is a prediction. A state's shares are as the DFT code divides it among the atoms, and another division would give other shares.", "zero_of_the_shifts": "The blank only adds HfO₂ to HfO₂, which should shift nothing, yet its vacuum step lies 0.26 ± 0.05 V from that of the stack with no layer, for an unknown cause. So the zero of these shifts is unsure by about that much, and those from the blank were mostly more negative than the measured ones.", "threshold_shift_of_all_cells_V": {"mean": -0.289, "standard_error": 0.06, "cells": 124, "mean_from_the_stack_with_no_layer": -0.02}, "r2SCAN": {"vacuum_step_hafnia_less_silica_eV": -1.13, "slab_gap_eV": 1.421, "highest_filled_state_shares": {"Si": 0.0, "O": 0.95, "Hf": 0.04, "Zr": 0.01, "Ce": 0.0}, "lowest_empty_state_shares": {"Si": 0.0, "O": 0.03, "Hf": 0.0, "Zr": 0.0, "Ce": 0.96}, "threshold_shift_V": -0.398, "largest_force_left_eV_per_angstrom": 0.112, "dopants": {"Ce": {"effective_coordination_number": 5.18, "oxygen_bond_angstrom": 2.26, "share_of_its_oxygens_on_Si": 0.25, "share_of_its_oxygens_on_Hf": 0.67}, "Zr": {"effective_coordination_number": 5.05, "oxygen_bond_angstrom": 2.057, "share_of_its_oxygens_on_Si": 0.19, "share_of_its_oxygens_on_Hf": 0.73}}, "Si_O_Si_bridges": 44, "oxygens_on_one_Si": 8, "O_O_bonds": 0}, "structure_from_the_learned_potentials": {"cell_angstrom": [10.5, 10.5, 29.0], "elements": "Si O O O O O O O O O Si O Si O O Si Si Si O O O O Si O O O O O Si O O Si O O O Si Si O O O O O O O O Si O Si O O Si Si Si O Si Si Si Si O O Si O O Si O O O Si O O Si O O O Hf Hf Hf O O Hf Hf O O O O Hf O O O Hf O O Hf O O O Hf O O Hf Hf Hf O Hf O O O O Hf O Hf O O O Hf Hf O O O O Hf O Hf O Hf O O O O Hf O O O O O O O Hf O O O O Hf Hf Zr O Zr Zr O Ce O O O O O Zr O O O O O O Ce Zr Zr O O O", "tags": "101111111000101100001001001001001111110001001000101111111000110011000111211211111111222211121212121221211221222221112122212122121222112111211222111111111111111111111111", "positions_angstrom": [[6.678, 3.986, 11.511], [1.604, 3.578, 8.452], [8.834, 1.904, 9.35], [3.013, 3.161, 10.466], [6.352, 2.408, 11.736], [9.21, 9.715, 9.357], [5.276, 8.033, 13.297], [5.842, 4.67, 10.258], [4.606, 9.179, 10.736], [5.848, 6.997, 8.815], [1.526, 3.075, 6.919], [8.261, 9.441, 5.188], [9.33, 3.294, 10.066], [1.726, 1.472, 6.854], [10.146, 6.747, 11.183], [0.571, 7.994, 11.653], [8.939, 3.014, 5.834], [4.393, 4.19, 6.861], [9.164, 0.213, 7.311], [5.529, 4.785, 5.803], [2.726, 0.447, 10.061], [5.599, 0.946, 6.017], [9.341, 0.075, 5.693], [3.257, 1.096, 15.068], [7.541, 5.536, 7.372], [2.897, 3.779, 6.256], [4.914, 1.224, 10.145], [0.413, 10.182, 5.432], [8.28, 0.438, 8.632], [1.992, 7.306, 12.103], [4.138, 5.215, 8.094], [7.196, 8.347, 5.82], [9.749, 4.714, 9.244], [6.381, 4.662, 12.956], [3.771, 8.91, 16.696], [2.805, 0.694, 13.57], [0.233, 8.966, 8.883], [8.492, 0.909, 12.517], [1.435, 9.415, 7.672], [3.192, 10.084, 5.783], [8.231, 4.339, 5.131], [1.19, 0.755, 13.558], [5.116, 2.912, 7.557], [6.744, 0.899, 8.346], [8.2, 6.741, 9.658], [7.1, 5.345, 5.813], [7.702, 2.66, 6.858], [7.386, 6.855, 8.316], [10.452, 7.355, 8.596], [7.171, 6.848, 5.132], [1.578, 3.74, 10.025], [4.963, 5.772, 9.408], [3.509, 1.701, 10.845], [8.258, 3.91, 11.108], [4.216, 10.326, 9.613], [9.755, 6.3, 9.678], [4.861, 9.306, 12.372], [1.708, 10.411, 6.415], [7.702, 8.119, 7.35], [9.097, 1.572, 5.042], [6.909, 1.249, 12.702], [3.248, 5.106, 12.551], [4.488, 10.1, 8.012], [6.295, 1.896, 7.155], [0.913, 8.947, 10.365], [3.424, 1.704, 12.458], [5.653, 8.899, 5.838], [4.717, 10.113, 6.403], [10.487, 3.394, 6.345], [1.644, 5.3, 10.428], [2.733, 6.057, 11.363], [3.933, 6.492, 10.409], [4.718, 5.958, 23.957], [1.263, 5.872, 20.278], [5.163, 9.573, 18.191], [6.157, 9.461, 22.431], [10.478, 2.479, 18.615], [6.08, 9.534, 16.074], [0.72, 9.238, 16.625], [7.89, 0.686, 19.853], [5.191, 5.852, 18.457], [8.973, 2.528, 20.026], [6.49, 2.429, 20.268], [6.574, 4.272, 18.33], [2.276, 5.96, 23.906], [0.906, 2.46, 22.425], [9.968, 9.46, 23.957], [5.042, 0.711, 22.14], [3.899, 5.803, 20.163], [5.354, 2.496, 18.591], [4.042, 0.919, 18.109], [10.291, 7.71, 22.143], [2.453, 5.248, 14.307], [5.043, 7.709, 22.144], [3.678, 9.295, 19.607], [10.292, 4.211, 22.141], [2.002, 7.777, 16.698], [2.276, 2.46, 23.899], [9.179, 7.744, 18.3], [8.822, 4.208, 23.534], [6.159, 2.46, 22.436], [7.89, 4.279, 19.847], [9.968, 5.959, 23.957], [7.699, 7.776, 19.793], [6.137, 7.738, 18.359], [5.042, 4.209, 22.143], [2.318, 0.708, 21.944], [0.619, 4.63, 14.273], [0.907, 5.961, 22.431], [2.276, 9.464, 23.904], [3.57, 4.208, 23.532], [7.527, 2.463, 23.913], [7.57, 4.205, 21.95], [6.651, 1.761, 14.238], [2.701, 4.091, 19.867], [2.758, 7.464, 19.895], [7.57, 0.715, 21.95], [1.2, 2.426, 20.326], [7.569, 7.71, 21.949], [4.717, 9.459, 23.955], [3.57, 0.708, 23.529], [9.293, 0.76, 18.258], [6.156, 5.959, 22.433], [6.066, 10.38, 12.524], [3.571, 7.708, 23.533], [7.527, 9.463, 23.904], [6.379, 9.538, 20.211], [2.32, 4.211, 21.945], [1.13, 9.709, 20.254], [8.821, 7.709, 23.533], [9.97, 2.458, 23.954], [10.291, 0.709, 22.139], [5.842, 2.442, 16.532], [6.45, 5.976, 20.238], [4.717, 2.457, 23.958], [3.796, 2.391, 20.125], [3.4, 6.814, 18.006], [2.631, 0.673, 19.823], [7.527, 5.961, 23.906], [4.056, 4.02, 18.184], [8.911, 9.464, 20.07], [2.319, 7.709, 21.949], [0.907, 9.46, 22.429], [8.822, 0.709, 23.534], [10.037, 4.401, 15.912], [0.327, 2.65, 16.435], [10.415, 6.09, 18.689], [9.866, 0.025, 13.639], [5.519, 6.173, 16.098], [2.63, 2.352, 16.603], [8.943, 6.001, 20.113], [1.422, 0.956, 18.23], [9.386, 4.315, 18.147], [3.488, 3.953, 15.313], [1.474, 3.956, 18.307], [4.913, 7.888, 15.29], [2.944, 7.063, 15.006], [6.631, 0.641, 18.18], [1.218, 7.773, 18.636], [10.36, 8.77, 12.866], [8.142, 4.286, 15.39], [3.485, 9.77, 13.16], [6.109, 4.121, 15.03], [7.042, 0.752, 16.001], [10.431, 9.533, 18.507], [8.797, 0.214, 15.284], [0.561, 6.101, 16.637], [0.313, 2.97, 10.705]]}, "structure_after_r2SCAN": {"cell_angstrom": [10.5, 10.5, 29.0], "elements": "Si O O O O O O O O O Si O Si O O Si Si Si O O O O Si O O O O O Si O O Si O O O Si Si O O O O O O O O Si O Si O O Si Si Si O Si Si Si Si O O Si O O Si O O O Si O O Si O O O Hf Hf Hf O O Hf Hf O O O O Hf O O O Hf O O Hf O O O Hf O O Hf Hf Hf O Hf O O O O Hf O Hf O O O Hf Hf O O O O Hf O Hf O Hf O O O O Hf O O O O O O O Hf O O O O Hf Hf Zr O Zr Zr O Ce O O O O O Zr O O O O O O Ce Zr Zr O O O", "tags": "101111111000101100001001001001001111110001001000101111111000110011000111211211111111222211121212121221211221222221112122212122121222112111211222111111111111111111111111", "positions_angstrom": [[6.704, 4.063, 11.471], [1.604, 3.578, 8.452], [8.834, 1.921, 9.312], [3.002, 3.131, 10.463], [6.381, 2.489, 11.698], [9.221, 9.719, 9.356], [5.566, 8.086, 13.212], [5.801, 4.719, 10.266], [4.817, 9.196, 10.67], [5.848, 6.997, 8.815], [1.526, 3.075, 6.919], [8.261, 9.441, 5.188], [9.335, 3.309, 10.019], [1.726, 1.472, 6.854], [10.172, 6.721, 11.134], [0.593, 7.963, 11.614], [8.939, 3.014, 5.834], [4.393, 4.19, 6.861], [9.164, 0.213, 7.311], [5.529, 4.785, 5.803], [2.816, 0.396, 10.138], [5.599, 0.946, 6.017], [9.341, 0.075, 5.693], [3.388, 1.07, 14.989], [7.541, 5.536, 7.372], [2.897, 3.779, 6.256], [4.969, 1.274, 10.07], [0.413, 10.182, 5.432], [8.28, 0.438, 8.632], [2.001, 7.276, 12.107], [4.138, 5.215, 8.094], [7.196, 8.347, 5.82], [9.769, 4.713, 9.183], [6.503, 4.762, 12.919], [4.147, 8.963, 16.59], [2.988, 0.671, 13.477], [0.236, 8.96, 8.866], [8.619, 1.012, 12.305], [1.435, 9.415, 7.672], [3.192, 10.084, 5.783], [8.231, 4.339, 5.131], [1.384, 0.719, 13.335], [5.116, 2.912, 7.557], [6.744, 0.899, 8.346], [8.207, 6.729, 9.65], [7.1, 5.345, 5.813], [7.702, 2.66, 6.858], [7.386, 6.855, 8.316], [10.442, 7.357, 8.556], [7.171, 6.848, 5.132], [1.58, 3.723, 10.025], [4.938, 5.806, 9.392], [3.589, 1.708, 10.828], [8.272, 3.974, 11.036], [4.301, 10.336, 9.608], [9.762, 6.292, 9.632], [5.071, 9.333, 12.299], [1.708, 10.411, 6.415], [7.702, 8.119, 7.35], [9.097, 1.572, 5.042], [7.049, 1.334, 12.598], [3.432, 5.143, 12.43], [4.488, 10.1, 8.012], [6.295, 1.896, 7.155], [0.946, 8.914, 10.332], [3.643, 1.728, 12.44], [5.653, 8.899, 5.838], [4.717, 10.113, 6.403], [10.487, 3.394, 6.345], [1.661, 5.278, 10.428], [2.759, 6.073, 11.308], [3.88, 6.592, 10.308], [5.126, 6.056, 23.795], [1.656, 5.937, 20.086], [5.544, 9.663, 18.08], [6.565, 9.559, 22.269], [10.853, 2.56, 18.476], [6.442, 9.622, 15.95], [1.072, 9.302, 16.47], [8.286, 0.784, 19.702], [5.576, 5.933, 18.312], [9.364, 2.627, 19.882], [6.886, 2.524, 20.119], [6.966, 4.338, 18.164], [2.684, 6.058, 23.744], [1.314, 2.558, 22.264], [10.377, 9.558, 23.795], [5.45, 0.809, 21.978], [4.303, 5.902, 20.036], [5.711, 2.584, 18.478], [4.408, 0.983, 17.995], [10.699, 7.808, 21.981], [2.754, 5.322, 14.217], [5.451, 7.807, 21.982], [4.065, 9.368, 19.476], [10.7, 4.309, 21.979], [2.369, 7.855, 16.554], [2.684, 2.558, 23.737], [9.537, 7.842, 18.115], [9.231, 4.306, 23.372], [6.568, 2.558, 22.274], [8.284, 4.377, 19.687], [10.377, 6.057, 23.795], [8.089, 7.871, 19.629], [6.512, 7.825, 18.206], [5.45, 4.307, 21.981], [2.726, 0.806, 21.782], [0.939, 4.673, 14.158], [1.316, 6.059, 22.269], [2.684, 9.562, 23.742], [3.978, 4.305, 23.37], [7.935, 2.56, 23.751], [7.978, 4.303, 21.788], [6.909, 1.831, 14.149], [3.089, 4.2, 19.702], [3.144, 7.54, 19.743], [7.978, 0.813, 21.788], [1.59, 2.532, 20.164], [7.977, 7.808, 21.787], [5.125, 9.557, 23.793], [3.978, 0.806, 23.367], [9.664, 0.866, 18.095], [6.565, 6.056, 22.271], [6.214, 10.466, 12.451], [3.979, 7.806, 23.371], [7.935, 9.561, 23.742], [6.774, 9.638, 20.041], [2.728, 4.309, 21.783], [1.523, 9.81, 20.098], [9.23, 7.807, 23.371], [10.379, 2.556, 23.792], [10.699, 0.807, 21.977], [6.072, 2.486, 16.4], [6.855, 6.063, 20.066], [5.126, 2.555, 23.796], [4.173, 2.493, 19.962], [3.746, 6.853, 17.871], [3.011, 0.75, 19.677], [7.935, 6.059, 23.744], [4.451, 4.127, 18.034], [9.306, 9.557, 19.898], [2.728, 7.807, 21.787], [1.315, 9.558, 22.267], [9.231, 0.807, 23.372], [10.36, 4.454, 15.792], [0.666, 2.709, 16.293], [10.776, 6.236, 18.527], [10.021, 0.108, 13.402], [5.892, 6.212, 16.014], [2.974, 2.428, 16.504], [9.338, 6.11, 19.962], [1.79, 1.026, 18.084], [9.799, 4.415, 18.016], [3.821, 4.007, 15.172], [1.919, 3.946, 18.09], [5.29, 7.945, 15.206], [3.335, 7.12, 14.893], [7.004, 0.749, 18.038], [1.589, 7.888, 18.494], [10.365, 8.758, 12.802], [8.469, 4.215, 15.317], [3.676, 9.751, 13.073], [6.389, 4.154, 14.99], [7.379, 0.84, 15.89], [10.824, 9.646, 18.334], [9.1, 0.289, 15.109], [0.954, 6.17, 16.489], [0.3, 2.973, 10.69]]}, "run_times": ["melt and quench of 2 cells with the learned potential PET-MAD, 64 runs (168 atoms): 2,177 to 7,781 s each on 4 vCPUs (AMD EPYC, Intel Xeon).", "r²SCAN relaxation, 128 runs (168 atoms): 385 to 3,536 s each on 16 vCPUs (AMD EPYC, Intel Xeon).", "HSE06 single point, 4 runs (168 atoms): 550 to 2,776 s each on 16 vCPUs (AMD EPYC, Intel Xeon)."]}